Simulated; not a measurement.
{"formula": "KBaB5O9", "space_group": "P2_1/c", "property": "an insulator's quasiparticle gap, as photoemission measures it", "method": {"name": "G₀W₀, starting from the crystal as relaxed in r²SCAN", "program": "dft", "settings": {"start": "PBE"}, "as_run": ["G₀W₀ from PBE, by the DFT code, on the structure that r²SCAN relaxed in the DFT code, with the screening's full dependence on frequency and without spin–orbit coupling or phonons."], "by_quantity": ["band gap, least direct gap: G₀W₀ from PBE"], "in_general": "One step of many-body perturbation theory corrects a starting functional's band edges for screened exchange and correlation. Excitons, phonons and spin–orbit coupling, which usually lower absorption edges, are left out. Started from r²SCAN it averaged 0.1 eV above 24 simple solids' measured gaps, and started from HSE06 0.3, scattering by 0.2. From r²SCAN, shallow filled d levels left gaps too narrow, by 1.4 eV in CuCl and 0.5 in ZnO, probably partly because our basis is incomplete. The DFT code calculates the quasiparticle levels. Our own scripts extrapolate them in plane waves and k-points, interpolate the corrections onto the crystal's denser bands, and for heavy atoms may estimate spin–orbit coupling from its effect in r²SCAN.", "caveats": ["One step of GW depends on its start. From PBE it usually leaves gaps too narrow, most with shallow filled d levels, or where it more than doubles PBE's gap."]}, "notes": ["G₀W₀ from PBE, by the DFT code, on the structure that r²SCAN relaxed in the DFT code, with the screening's full dependence on frequency and without spin–orbit coupling or phonons."], "structure": {"cell": {"a": 6.69, "b": 14.509, "c": 8.482, "beta": 104.49}, "sites": [["K", "4e", 0.0335, 0.0856, 0.3411], ["Ba", "4e", 0.4079, 0.7273, 0.4442], ["B", "4e", 0.0457, 0.1537, 0.8599], ["B", "4e", 0.0847, 0.2443, 0.6185], ["B", "4e", 0.2968, 0.5617, 0.729], ["B", "4e", 0.3313, 0.1155, 0.7288], ["B", "4e", 0.42, 0.548, 0.1739], ["O", "4e", 0.0078, 0.1848, 0.0156], ["O", "4e", 0.0147, 0.7305, 0.7604], ["O", "4e", 0.0912, 0.5744, 0.6964], ["O", "4e", 0.2456, 0.1891, 0.6038], ["O", "4e", 0.2595, 0.1299, 0.8733], ["O", "4e", 0.2828, 0.0256, 0.6529], ["O", "4e", 0.361, 0.6356, 0.1486], ["O", "4e", 0.3691, 0.0264, 0.2698], ["O", "4e", 0.4372, 0.6313, 0.7273]], "relaxed_in": "r²SCAN", "starting_structure": "a measured one from the Crystallography Open Database"}, "values": {"band_gap_by_G₀W₀_from_PBE_in_eV": 7.98, "least_direct_gap_by_G₀W₀_from_PBE_in_eV": 8.02, "excess_of_the_least_direct_gap_over_the_band_gap_by_G₀W₀_from_PBE_in_eV": 0.04}, "notes_on_the_results": {"notes": ["Band gap by G₀W₀: 7.98 eV, indirect, from the zone-boundary point k = (0.5, 0, 0) to Γ. The least direct gap is 8.02 eV, at Γ. Other k-points, in another valley or along a flat band, lie so near an edge in energy that whether the gap is direct is too close to tell. Taken at face value, the valence band is about as high at a point near k = (0.25, 0, 0.25) as at the zone-boundary point k = (0.5, 0, 0). Here k is in the reciprocal axes of the conventional cell.", "In PBE, G₀W₀'s two edge states lie 5.19 eV apart. With bare exact exchange in place of PBE's exchange and correlation they would lie 15.0 eV apart, so screening takes back 7.1 eV. The quasiparticles' weights Z are 0.79 at the top and 0.87 at the bottom.", "Convergence: 8 k-points, with the screening and the empty bands cut off at 100 eV, give an unconverged 7.33 eV. Extrapolating the mesh, from 4 and 8 points, changes that by 0.00 eV. Extrapolating the basis, by runs with harder PAW files and cutoffs of up to 260 eV on a coarser mesh, and by a remainder that is fitted to higher cutoffs in small cells, changes it by +0.65 eV. The numerical error is about ±0.10 eV, mostly from the basis.", "Spin–orbit coupling changes r²SCAN's gap by under 0.02 eV."], "on_the_method": {"caveats": ["The numerical error is about ±0.10 eV, mostly from the basis."], "uncertainty_of_the_calculation": {"band gap": "0.1 eV"}}}, "run_times": {"this_calculation": ["G₀W₀@PBE quasiparticle energies with their ground state, 3 runs (64 atoms): from 7.4 min (2 k-points, 1,986 bands, 100 eV screening cutoff) to 12 min (2 k-points, 2,124 bands, 105 eV screening cutoff) on 16 vCPUs, summing to 27 min.", "G₀W₀@PBE quasiparticle energies with their ground state, 3 runs (64 atoms): from 23 min (8 k-points, 1,986 bands, 100 eV screening cutoff) to 5.1 h (2 k-points, 7,765 bands, 260 eV screening cutoff) on 60 vCPUs, summing to 6.2 h.", "r²SCAN single point with band energies, 2 runs (64 atoms, 12 k-points, bands at 2 k-points): 9 to 35 s each on 16 vCPUs.", "r²SCAN+SOC single point with band energies (64 atoms, 12 k-points, with a search for the band edges over many further k-points): 89 s on 16 vCPUs (AMD EPYC).", "Together these used 378 vCPU-hours."]}}